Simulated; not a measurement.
{"formula": "YSnTe", "space_group": "P4/nmm", "property": "plasma frequency and Fermi velocity", "method": {"name": "r²SCAN+rVV10", "program": "The DFT code and BoltzTraP2 26.3.1", "known_error": "In our tests on 28 metals, its plasma frequencies missed the measured ones by 13% in the median and were mostly too high, most of all in the magnets Fe and FeSn, at 1.7 and 2.6 times the measured."}, "notes": ["BoltzTraP2 interpolated the bands from 780 irreducible k-points. The sums over the Fermi surface are at 300 K, without spin–orbit coupling. The plasma frequency is Drude's, unscreened. All electrons are taken to have one mean free path λ, which isn't calculated. Correlations that make electrons heavier are left out."], "structure": {"origin_choice": 2, "cell": {"a": 4.193, "c": 9.513}, "sites": [["Y", "2c", 0.25, 0.25, 0.2792], ["Sn", "2a", 0.75, 0.25, 0], ["Te", "2c", 0.25, 0.25, 0.6222]], "relaxed_in": "r²SCAN+rVV10", "starting_structure": "a calculated one from the Alexandria database"}, "values": {"plasma_frequency_eV": 4.76, "rms_fermi_velocity_1e5_m_per_s": 7.25, "resistivity_times_mean_free_path_1e-16_ohm_m2": 18.7, "lowest_plasma_frequency_eV": 1.85, "highest_plasma_frequency_eV": 5.68, "resistivity_times_mean_free_path_along_best_axis_1e-16_ohm_m2": 13.8, "resistivity_times_mean_free_path_along_worst_axis_1e-16_ohm_m2": 62.5}, "ground_state": {"method": "r²SCAN+rVV10", "program": "dft", "energy_above_hull_meV_per_atom": 22, "magnetic_order": "none"}, "notes_on_the_results": {"notes": ["The plasma frequency is 5.68 eV in the ab plane and 1.85 along c, with a root mean square of 4.76. On their own k-mesh, these sums have 0.46 states per eV and atom at the Fermi level.", "The resistivity times λ is 13.8 × 10⁻¹⁶ Ω m² in the ab plane and 62.5 along c, with a harmonic mean of 18.7."]}, "run_times": {"this_property": ["r²SCAN+rVV10 single point with band energies, 2 runs (6 atoms, 256 k-points): 9 s (bands at 56 k-points) and 14 s (bands at 126 k-points) on 4 vCPUs (AMD EPYC).", "r²SCAN+rVV10 single point with band energies, 5 runs (6 atoms, 256 k-points): from 8 s (bands at 320 k-points) to 13 s (bands at 780 k-points) on 16 vCPUs (AMD EPYC), summing to 46 s.", "BoltzTraP2, band interpolation and Boltzmann transport, 4 runs (6 atoms, 4 bands): from 6 s (56 irreducible k-points) to 10 s (780 irreducible k-points) on 4 vCPUs (AMD EPYC), summing to 29 s.", "Together these used 16 vCPU-minutes."]}}